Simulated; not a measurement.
{"formula": "Ni8Pt6Zn", "space_group": "P-1", "property": "magnetic ground state among collinear orders", "method": {"name": "r²SCAN", "program": "dft", "known_error": "On metals of V to Ni other than oxides and halides in our tests, it told rightly whether a magnet has a net moment or is an antiferromagnet in 82 of 96, made strong magnets' net moments 14% too large on average, and gave moments to 13 of 22 that have no magnetic order. Its competing phases and elements may have used any of our builds. Put on one zero, their energies agreed within 0.13 meV per atom in nine of ten, but about one magnetic run in fifty ended in another state."}, "notes": ["The moments are spins alone, and a site's is that within a sphere whose radius is about 0.4 of its atom's shortest bond.", "A label such as Ni1 counts that element's sites, in the structure's order.", "The values with spin–orbit coupling rest on a further run, with no atom moved and the spins started along c. All the others leave it out.", "Moments that are too large can reverse the polarisation's sign, as they do in iron.", "In our tests r²SCAN made most magnetic metals' net moments too large, a few by over half. A weak moment can be several times too large, and even a large one may not be real."], "caution": "Some of these results are doubtful; see the notes after them.", "structure": {"cell": {"a": 4.577, "b": 6.915, "c": 6.937, "alpha": 95.32, "beta": 108.52, "gamma": 108.99}, "sites": [["Ni", "2i", 0.0605, 0.4677, 0.3315], ["Ni", "2i", 0.27, 0.8625, 0.3332], ["Ni", "2i", 0.3296, 0.3325, 0.6665], ["Ni", "2i", 0.3952, 0.8002, -0.0008], ["Pt", "2i", 0.1437, 0.9418, 0.6724], ["Pt", "2i", 0.1946, 0.3968, 0.9943], ["Pt", "2i", 0.4782, 0.2779, 0.343], ["Zn", "1a", 0, 0, 0]], "relaxed_in": "r²SCAN", "starting_structure": "a calculated one from the Alexandria database"}, "values": {"magnetic_order": "ferromagnetic", "kind_of_order_is_decided_in_this_method": true, "net_moment_μB_per_formula_unit": 8.12, "magnetisation_T": 0.49, "site_moments_μB": {"Ni1": 0.87, "Ni2": 0.87, "Ni3": 0.88, "Ni4": 0.81, "Pt1": 0.31, "Pt2": 0.33, "Pt3": 0.32}, "spin_polarisation_at_fermi_level_percent": -61, "with_spin_orbit": {"sizes_of_spin_moments_μB": {"Ni": 0.84, "Pt": 0.32}, "net_spin_moment_μB_per_formula_unit": 8.03}, "without_it_on_the_same_k_points": {"sizes_of_spin_moments_μB": {"Ni": 0.88, "Pt": 0.34}, "net_spin_moment_μB_per_formula_unit": 8.37}, "list_of_orders": [{"order": "parallel spins", "energy_meV_per_magnetic_atom": 0}, {"order": "spins opposed in none of the Ni1–Ni4 pairs at 2.59 Å, none of the Ni1–Ni1 pairs at 2.60 Å and all of the Ni4–Ni4 pairs at 2.61 Å (0.3 μB on only 2/3 of the Pt)", "energy_meV_per_magnetic_atom": 30}, {"order": "spins opposed in none of the Ni4–Pt1 pairs at 2.56 Å, none of the Ni1–Ni4 pairs at 2.59 Å, all of the Ni1–Ni1 pairs at 2.60 Å and none of the Ni4–Ni4 pairs at 2.61 Å (0.2 μB on only 2/3 of the Pt)", "energy_meV_per_magnetic_atom": 43}]}, "ground_state": {"method": "r²SCAN", "program": "dft", "energy_above_hull_meV_per_atom": 43}, "notes_on_the_results": {"notes": ["By their coarse meshes of k-points, the list's energies can be several meV off.", "The polarisation is averaged over about 0.1 eV, and is negative since it favours the minority spin.", "This is the lowest state found from 45 collinear starts. The list's distances and energies, per Ni, are from rougher runs with fewer k-points, on the structure relaxed from parallel spins. With the two compared states relaxed and with the full k-points, the best other state lies 29 meV per Ni higher. The list leaves out further states, from +46 up."]}}